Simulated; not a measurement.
{"formula": "LaCoB5O10", "space_group": "P2_1/c", "property": "band gap and magnetic moments under pressure", "method": {"name": "r²SCAN+U (U = 2.3 eV on Co), from cells of slightly less and more volume with the shape and atoms relaxed, at 0 K", "program": "dft", "known_error": "In our tests of r²SCAN on nine mostly stiff crystals without moments, the gap's dE/d ln V was on average 1.0 eV from the measured one and its dE/dP 7 meV per GPa, though a soft crystal's error per GPa can be many times that, and those tests say nothing of a magnet's slopes."}, "notes": ["The remaining notes are on the crystal's structure and ground state.", "In our tests on oxides, the gap in r²SCAN with a U missed measured ones by 0.5 eV on average, and was about as often too wide as too narrow.", "r²SCAN+U can choose the wrong magnetic order, or give one to a crystal that really has none."], "caution": "Some of these results are doubtful; see the notes after them.", "values": {"gap_slope_with_pressure_meV_per_GPa": -3.7, "gap_slope_with_log_volume_eV": 0.58, "least_direct_gap_slope_with_log_volume_eV": 0.5, "log_moment_slope_with_log_volume": -0.01, "hydrostatic_bulk_modulus_GPa": 157}, "structure": {"cell": {"a": 8.801, "b": 7.631, "c": 12.674, "beta": 131.47}, "sites": [["La", "4e", 0.054, 0.1856, 0.2352], ["Co", "4e", 0.478, 0.5886, 0.8759], ["B", "4e", 0.0962, 0.6723, 0.6103], ["B", "4e", 0.1585, 0.5931, 0.0079], ["B", "4e", 0.2675, 0.0351, 0.0518], ["B", "4e", 0.3581, 0.583, 0.2677], ["B", "4e", 0.4896, 0.183, 0.9161], ["O", "4e", 0.032, 0.7195, 0.9924], ["O", "4e", 0.0836, 0.1085, 0.9145], ["O", "4e", 0.1202, 0.5387, 0.8913], ["O", "4e", 0.2193, 0.7222, 0.2418], ["O", "4e", 0.2268, 0.521, 0.6428], ["O", "4e", 0.3223, 0.535, 0.1392], ["O", "4e", 0.3171, 0.6251, 0.5098], ["O", "4e", 0.3278, 0.0786, 0.8149], ["O", "4e", 0.4383, 0.1538, 0.1274], ["O", "4e", 0.4404, 0.1552, 0.4336]], "relaxed_in": "r²SCAN+U (U = 2.3 eV on Co)", "starting_structure": "a measured one from the Crystallography Open Database"}, "ground_state": {"method": "r²SCAN+U", "program": "dft", "energy_above_hull_meV_per_atom": 0, "band_gap_eV": 3.94, "magnetic_order": "ferromagnetic", "kind_of_order_is_decided_in_this_method": false}, "notes_on_the_results": {"notes": ["With 2% less and more volume (steps of 0.02 in ln V), and the shape and atoms relaxed, in the same magnetic order, the pressure changes by +3.28 and −3.00 GPa, which is a bulk modulus of 157 GPa. Each 1% of volume changes a by 0.47%, b by 0.29% and c by 0.46%, and the angles too.", "The r²SCAN+U gap changes by −15 meV when squeezed and by +8 meV when stretched, so dE/d ln V is 0.58 eV and dE/dP is −3.7 meV per GPa. The two sides differ, so that slope is rough.", "The least direct gap changes by −13 meV when squeezed and by +7 meV when stretched, so its dE/d ln V is 0.50 eV and its dE/dP is −3.2 meV per GPa. The two sides differ, so that slope is rough.", "The integral of the spin density's size, which is 0.18 μB per atom, changes by +0.01% when squeezed and by −0.01% when stretched, so d ln m/d ln V is −0.01. The net moment doesn't change.", "A slope of under 1 eV in the volume is within the method's error, so even its sign is unsure.", "The remaining notes are on the crystal's structure and ground state.", "The magnetic order is undecided, since the lowest states are too close to rank with confidence."]}, "run_times": {"this_property": ["r²SCAN+U relaxation in a fixed cell, 7 runs (68 atoms, 75 k-points, spin-polarised): from 2.1 min (1 step) to 6.7 min (6 steps) on 16 vCPUs (Intel Xeon), summing to 33 min.", "r²SCAN+U single point with band energies, 3 runs (68 atoms, 75 k-points, bands at 49 k-points, spin-polarised): 2.4 to 3.5 min each on 16 vCPUs (Intel Xeon), summing to 8.8 min.", "Together these used 11 vCPU-hours."]}}